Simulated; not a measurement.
{"formula": "BaIn2O4", "space_group": "P2_1/c", "property": "the gap and the moments in a hybrid functional", "method": {"name": "a hybrid functional, starting from the crystal as relaxed in r²SCAN", "program": "dft", "settings": {"hybrid": "B3LYP"}, "run_in": "B3LYP", "as_run": ["The DFT code calculated the crystal as relaxed in r²SCAN, with no atom moved, in B3LYP, which has 20% exact exchange at every range, with parameters fitted to molecules."], "in_general": "Bands and any moments are made self-consistent in the hybrid from the ground state's magnetic order, with atoms held and without spin–orbit coupling. The less a crystal screens, the more exact exchange it needs. In our tests against 125 nonmagnetic solids' measured gaps, HSE06 was mostly nearer where PBE0 gave under 5 eV, which averaged 0.5 too wide. PBE0 was nearer above. Beyond 6.5 eV both fell short. The DFT code gives the levels and the moments, and our own scripts find the band edges among them."}, "notes": ["The DFT code calculated the crystal as relaxed in r²SCAN, with no atom moved, in B3LYP, which has 20% exact exchange at every range, with parameters fitted to molecules."], "values": {"band_gap_by_B3LYP_in_eV": 3.03}, "structure": {"cell": {"a": 10.424, "b": 5.847, "c": 14.478, "beta": 110.06}, "sites": [["Ba", "4e", 0.0799, 0.2438, 0.4384], ["Ba", "4e", 0.2461, 0.7436, 0.3092], ["In", "4e", 0.0821, 0.2433, 0.1864], ["In", "4e", 0.2729, 0.7496, 0.5701], ["In", "4e", 0.3784, 0.2457, 0.6929], ["In", "4e", 0.4445, 0.2462, 0.4462], ["O", "4e", 0.0089, 0.0175, 0.2677], ["O", "4e", 0.0914, 0.6948, 0.4463], ["O", "4e", 0.1881, 0.0419, 0.6149], ["O", "4e", 0.2155, 0.5069, 0.6543], ["O", "4e", 0.2833, 0.2025, 0.8168], ["O", "4e", 0.367, 0.5755, 0.9803], ["O", "4e", 0.419, 0.0523, 0.065], ["O", "4e", 0.4614, 0.5958, 0.1917]], "relaxed_in": "r²SCAN", "starting_structure": "a calculated one from the Materials Project"}, "notes_on_the_results": {"notes": ["Band gap (B3LYP): 3.03 eV, direct, at Γ. r²SCAN's own gap is 1.86 eV, and direct."]}, "run_times": {"this_calculation": ["B3LYP single point with band energies (56 atoms, 12 k-points, bands at 7 k-points): 3.0 min on 32 vCPUs (AMD EPYC)."]}}